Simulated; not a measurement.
{"formula": "RbEu3F10", "space_group": "Fm-3m", "property": "dielectric response", "method": {"name": "r²SCAN finite displacements for the vibrations and the Born charges, by forces and Berry phases, and HSE06 perturbation theory for the electronic permittivity, at 0 K, in its magnetic order", "program": "dft", "known_error": "In our tests of this method on magnetic insulators in which HSE06 gave a value, most of them with a U, the electronic permittivity was typically 5% from the measured one (12 crystals, whose mean errors reached 10%), and the static one typically 7% (15, many measured at room temperature, whose mean errors reached 21%)."}, "notes": ["Perturbation theory here doesn't take r²SCAN with spin, so the electronic permittivity is HSE06's, on the same structure. In our tests HSE06's electronic permittivity was 5% below the measured one in MnO, but 20 and 51% above it in two compounds of Eu.", "The indices and the reflectance, at normal incidence, hold well below the gap and above the vibrations, and the polarisability is by Clausius and Mossotti's relation.", "Tensors have x along a and y in the plane of a and b, and a Born tensor is that of the atom at its site's listed position, with a row for each direction of the field. An element's sites are numbered in the structure's order.", "The listed frequencies are harmonic, at Γ and transverse, with each degenerate set given once. Stability away from Γ wasn't calculated.", "The remaining notes are on the crystal's structure and ground state.", "r²SCAN puts Eu's filled 4f levels too high, which narrows the gap of a compound of divalent Eu or closes it, and its volume can be 5% too small. It also binds trivalent Eu too weakly, by about 0.6 eV for each Eu atom beyond its usual error, in our test against measurement.", "Beside the open 4f shell of trivalent Ce, Eu or Yb, the gap in r²SCAN usually opens at the 4f levels, and was 4 to 8 times too narrow in our tests on five oxides.", "r²SCAN can choose the wrong magnetic order, or give one to a crystal that really has none."], "caution": "Some of these results are doubtful; see the notes after them.", "values": {"static_permittivity": 9.46, "electronic_permittivity": 2.38, "ionic_permittivity": 7.08, "refractive_index": 1.54, "principal_refractive_indices": [1.542, 1.542, 1.542], "birefringence": 0.0, "reflectance_below_the_gap": 0.046, "electronic_polarisability_Å3_per_formula_unit": 15.6, "static_permittivity_tensor": [[9.46, 0, 0], [0, 9.46, 0], [0, 0, 9.46]], "electronic_permittivity_tensor": [[2.38, 0, 0], [0, 2.38, 0], [0, 0, 2.38]], "born_charges_e": [{"site": "Rb", "mean": 1.27}, {"site": "Eu", "mean": 3.95, "tensor": [[4.0, 0, 0], [0, 3.92, 0], [0, 0, 3.92]]}, {"site": "F1", "mean": -1.39, "tensor": [[-1.39, 0.24, 0.24], [0.24, -1.39, 0.24], [0.24, 0.24, -1.39]]}, {"site": "F2", "mean": -1.26, "tensor": [[-0.74, 0, 0], [0, -1.52, 0.69], [0, 0.69, -1.52]]}], "infrared_active_frequencies_cm-1": [76, 146, 209, 227, 241, 314, 465], "permittivity_that_each_adds": [1.06, 2.33, 0.03, 0.57, 2.16, 0.69, 0.24], "other_optical_frequencies_cm-1": [29, 67, 97, 106, 118, 123, 135, 165, 171, 179, 209, 213, 218, 228, 248, 269, 276, 291, 323, 325, 325, 335, 340, 361, 361, 474], "highest_polar_longitudinal_frequency_cm-1": 518}, "structure": {"cell": {"a": 11.85}, "sites": [["Rb", "8c", 0.25, 0.25, 0.25], ["Eu", "24e", 0.2601, 0, 0], ["F", "32f", 0.3886, 0.3886, 0.3886], ["F", "48h", 0, 0.1652, 0.1652]], "relaxed_in": "r²SCAN", "starting_structure": "a measured one from the Crystallography Open Database"}, "ground_state": {"method": "r²SCAN", "program": "dft", "energy_above_hull_meV_per_atom": 0, "magnetic_order": "ferromagnetic", "kind_of_order_is_decided_in_this_method": false}, "notes_on_the_results": {"notes": ["Of the 7.08 that the ions add to the mean permittivity, 2.33 comes from the vibration at 146 cm⁻¹ (kinetic energy 56% F and 44% Eu), 2.16 from that at 241 cm⁻¹ (70% F and 30% Eu) and 1.06 from that at 76 cm⁻¹ (85% Rb). The polar vibrations' mean frequency, weighted by what each adds and taken over inverse squares, is 142 cm⁻¹.", "The lowest optical vibration's kinetic energy is 61% Eu and 39% F, and the highest one's 100% F.", "Where the gap without exact exchange is narrow or closed, as it is here, HSE06's electronic permittivity can be far off.", "The structure's symmetry forbids piezoelectricity.", "For comparison, the crystal was relaxed again and calculated wholly in PBEsol, with a U of 8.8 eV on Eu. Its volume there is 0.7% smaller. Its gap on the k-mesh is then 4.25 eV. That gives a mean electronic permittivity of 2.59 and a static one of 9.90, with the lowest vibration at 43 cm⁻¹. That relaxation, and any run in PBEsol with phonons or Berry phases, count in this record's times, but not in its values.", "The remaining notes are on the crystal's structure and ground state.", "Its Eu has a moment of about 6 μB, which marks it as trivalent, or nearly so. The real trivalent ion has no moment in its ground state, since its orbital moment, which is left out here, cancels its spin. r²SCAN also puts its one empty majority-spin 4f level at or just above the Fermi level, which closes any real gap or makes it far too narrow.", "The magnetic order is undecided, since the lowest states are too close to rank with confidence."]}, "run_times": {"this_property": ["r²SCAN finite-difference Γ-point phonons with their ground state (28 atoms, 4×4×4 k-mesh, spin-polarised): 5.7 min on 16 vCPUs (AMD EPYC).", "r²SCAN single point with Berry-phase polarisation, 10 runs (28 atoms, 5×5×5 k-mesh, spin-polarised): 19 s to 2.7 min each on 16 vCPUs, summing to 11 min.", "HSE06 single point (28 atoms, 3×3×3 k-mesh, spin-polarised): 82 s on 16 vCPUs (Intel Xeon).", "HSE06 DFPT permittivity and Born charges with their ground state (28 atoms, 3×3×3 k-mesh, further k-points of its own for the field's response, spin-polarised): 9.3 min on 32 vCPUs (Intel Xeon).", "PBEsol+U single point, 3 runs (28 atoms, spin-polarised): from 12 s (3×3×3 k-mesh) to 26 s (5×5×5 k-mesh) on 4 vCPUs (AMD EPYC), summing to 55 s.", "PBEsol+U search for the lowest filling of the orbitals (28 atoms, 2×2×2 k-mesh, spin-polarised, light settings): 75 s on 4 vCPUs (AMD EPYC).", "PBEsol+U relaxation (28 atoms, 3×3×3 k-mesh, spin-polarised, 5 steps): 9 s on 16 vCPUs (AMD EPYC).", "PBEsol+U single point with band energies (28 atoms, 5×5×5 k-mesh, bands at 22 k-points, spin-polarised): 21 s on 16 vCPUs (AMD EPYC).", "PBEsol+U single point with band energies (28 atoms, 5×5×5 k-mesh, bands at 2 k-points, spin-polarised): 27 s on 4 vCPUs (AMD EPYC).", "PBEsol+U DFPT Γ-point phonons, permittivity and Born charges with their ground state (28 atoms, 3×3×3 k-mesh, spin-polarised): 22 min on 16 vCPUs (Intel Xeon).", "Together these used 16 vCPU-hours."]}}